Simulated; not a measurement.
{"formula": "Hf3Co2", "space_group": "C2/m", "property": "orbital make-up of the electronic states", "method": {"name": "r²SCAN, with Löwdin's projections of the states", "program": "our DFT code", "known_error": "In our tests on 61 crystals, our DFT code and VASP agreed within 0.05 eV on a centre and 1 point on a share nine times in ten, but another choice of orbitals often changes a share by 10 to 60% of itself, and typically moves a centre by 0.1 eV, or by 0.3 for an early metal's d and 0.7 for a metal's p."}, "notes": ["Our DFT code projects the states on free atoms' orbitals, made orthogonal by Löwdin's method, and our own script averages over energy, so counts and shares are approximate.", "A shell's centre is the mean energy of the middle 80% of its filled states, over all its element's atoms, and its marks are the means around their 10% and 90% points. Its count includes its share of the bonds, so a formally empty shell has one too.", "Energies are from the Fermi level, and states are counted down to −12 eV, or −17 for Hf 5d. A shell may have gaps between its marks, so its centre is a mean and needn't be a level. Weight in a distant band can pull a mark far out, and the centre too.", "Densities of states are of both spins, and are converged to about 5%, except beside narrow peaks and in dips. Those at the Fermi level are averaged over about 0.1 eV, so beside a steep edge they take in its tail.", "The rest of the states lies in shells that aren't named, such as most elements' outer s, or in no orbital, as between the atoms. Most metals' empty p shells aren't projected on, so their neighbours' counts and shares take in part of that weight.", "These states are calculated without spin–orbit coupling, which would split Hf 5d.", "The remaining notes are on the crystal's structure and ground state.", "r²SCAN puts the magnetic metals Cr, Fe and Co too low in energy beside many of their compounds, so one that has been made can seem unstable, most of all where that element is among its competing phases.", "r²SCAN can give a metal moments that are too large, or that the real one lacks, and can choose the wrong order."], "values": {"filled_shells": {"Hf 5d": {"electrons_per_atom": 3.1, "centre_eV": -2.15, "lower_mark_eV": -4.1, "upper_mark_eV": -0.4}, "Co 3d": {"electrons_per_atom": 7.9, "centre_eV": -2.08, "lower_mark_eV": -3.4, "upper_mark_eV": -1.0}}, "states_at_the_fermi_level_per_eV_per_atom": 0.69, "mean_states_per_eV_per_atom_in_ranges_from_the_fermi_level": {"−1.5 to 0 eV": 1.1, "−0.3 to 0 eV": 0.77, "0 to 0.3 eV": 0.73, "0 to 1.5 eV": 0.83}, "shares_at_the_fermi_level_percent": {"Hf 5d": 58, "Co 3d": 23, "the rest": 19}, "states_at_the_fermi_level_per_eV_per_atom_of_its_element": {"Hf 5d": 0.67, "Co 3d": 0.4}}, "structure": {"cell": {"a": 12.753, "b": 3.178, "c": 8.848, "beta": 106.07}, "sites": [["Hf", "4i", 0.092, 0, 0.1643], ["Hf", "4i", 0.3503, 0, 0.1208], ["Hf", "4i", 0.3661, 0, 0.502], ["Co", "4i", 0.0309, 0, 0.6569], ["Co", "4i", 0.2498, 0, 0.73]], "relaxed_in": "r²SCAN", "starting_structure": "a calculated one, made by putting other elements into a structure from the Materials Project or the Crystallography Open Database and relaxing it with the learned potential PET-OMat"}, "ground_state": {"method": "r²SCAN", "program": "our DFT code", "energy_above_hull_meV_per_atom": 95, "magnetic_order": "ferrimagnetic"}, "notes_on_the_results": {"notes": ["Within 1.5 eV of the Fermi level the density of states, per eV and atom and averaged over about 0.1 eV, is highest (1.93) at −1.40 eV. Within 1.5 eV of the Fermi level it is lowest (0.63) at +0.35 eV."]}, "run_times": {"this_property": ["Our DFT code, r²SCAN single point with density of states (10 atoms, 576 k-points, 3,528-point k-mesh for the density of states, spin-polarised): 4.9 min on 16 vCPUs (AMD EPYC)."]}}